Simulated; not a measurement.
{"material": "amorphous Si₅₉Al₂₅Ti₁₆ oxide", "family": "silicate glasses and oxynitrides", "design": {"base": "Si", "second": "Al", "second_percent": 25, "third": "Ti", "third_percent": 16, "fourth": null, "fourth_percent": 0, "nitrogen": 0}, "nominal_atomic_percent": {"Al": 8.7, "O": 65.22, "Si": 20.52, "Ti": 5.57}, "method": "One cell of this glass, which learned potentials quenched from the melt and DFT then relaxed. One cell's values scatter about the glass's. Springs kept the hot anions from pairing. So fast a quench leaves more disorder than a real glass has, and the composition may really crystallise or unmix. VASP then calculated the cells in r²SCAN+rVV10 at one k-point, without spin. A cell counts as relaxed if no force is over 0.15 eV/Å. A learned potential proposes how the ions follow a strain or a field, and directions in which it slides are pinned. That can leave one cell's modulus a fifth too high. The moduli are Voigt's averages, an upper bound. Neighbours are counted within 1.32 times the cation's usual distance to its three nearest anions, and their means are over the cations. The mean bond length averages each kind of bond's median. The formation energy is from the elements' crystals and molecules, whose runs had their own cutoff and k-meshes, with no correction. The electrons' responses are plain r²SCAN's. The spectrum is of independent electrons on a finer mesh, with the empty bands raised by HSE06's shift. Tauc's line is fitted where α is 30,000 to 200,000 per cm, and no gap is given where it ends well below the cells' lowest transitions. The index is at 633 nm, from ε∞ in a finite field, with that spectrum's dispersion.", "check_against_measurements": {"summary": "Against measurements on dense films and bulk glasses of oxides and oxynitrides, this method's mean error, and its root-mean-square error in a change, were: density 1% low and 5% (45 cases); Young's modulus 18% low and 21% (29 cases); index 1% high and 3% (34 cases); dielectric constant κ 3% low and 37% (76 cases); Tauc gap 13% low and 23% (31 cases, and 1 with no value). Over amorphous materials of all sorts, they were 1% high and 2% for 50 bond lengths, and 1% high and 13% for 53 coordination numbers. No formation energy or thermal conductivity was compared.", "properties": {"density": {"bar": "met", "least_change_taken_as_resolved": "12%"}, "Young's modulus": {"bar": "missed, with an error in a change of 21% (23% among films), against a bar of 11% and 64% for predicting no change", "least_change_taken_as_resolved": "26%"}, "refractive index": {"bar": "missed, with an error in a change of 4.1% among films, against a bar of 3.5% and 19% for predicting no change", "least_change_taken_as_resolved": "7%"}, "dielectric constant κ": {"bar": "missed, with an error in a change of 37% (45% among films), against a bar of 15% and 90% for predicting no change", "least_change_taken_as_resolved": "45%"}, "Tauc gap": {"bar": "missed, with an error in a change of 23%, against a bar of 9% and 39% for predicting no change", "least_change_taken_as_resolved": "26%"}, "mean bond length": {"bar": "missed, with an error in a change of 2.7% among films, against a bar of 2% and 22% for predicting no change", "least_change_taken_as_resolved": "4%"}, "mean coordination number": {"bar": "missed, with an error in a change of 13% (15% among films), against a bar of 10% and 69% for predicting no change", "least_change_taken_as_resolved": "17%"}}}, "atoms_in_the_cell": {"Al": 8, "O": 64, "Si": 20, "Ti": 6}, "density_g_per_cm3": 2.715, "youngs_modulus_gpa": 92.32, "mean_coordination": 4.324, "mean_bond_length_angstrom": 1.718, "formation_energy_ev_per_atom": -3.055, "static_dielectric_constant": 6.44, "refractive_index": 1.652, "tauc_gap_ev": 4.771, "bulk_modulus_gpa": 62.0, "shear_modulus_gpa": 36.874, "electronic_dielectric_constant": 2.67, "hse06_gap_between_levels_at_gamma_ev": 4.575, "failures": [], "structure_from_the_learned_potential": {"cubic_cell_side_angstrom": 10.865, "positions_angstrom": {"Al": [[1.445, 9.238, 3.77], [10.799, 1.602, 1.312], [6.524, 4.913, 0.852], [3.564, 9.745, 5.991], [4.856, 10.163, 9.292], [2.842, 7.03, 8.047], [8.896, 7.593, 7.781], [4.514, 4.92, 9.769]], "O": [[8.132, 1.456, 2.271], [0.891, 8.875, 2.152], [2.691, 2.323, 4.009], [4.498, 6.596, 4.759], [5.543, 0.822, 10.285], [10.797, 4.66, 6.497], [8.569, 9.305, 7.252], [8.406, 1.041, 6.822], [0.369, 2.261, 2.812], [6.116, 5.923, 10.139], [7.685, 1.98, 10.35], [4.743, 9.723, 7.365], [0.438, 1.702, 5.449], [4.307, 3.638, 8.625], [7.521, 10.383, 0.477], [3.263, 7.076, 2.379], [7.78, 9.869, 3.04], [9.446, 5.242, 4.23], [5.435, 3.63, 0.026], [10.714, 7.975, 8.112], [6.396, 2.081, 4.176], [10.747, 6.448, 10.478], [10.744, 10.757, 7.444], [1.494, 1.467, 9.033], [7.884, 7.431, 3.682], [2.178, 5.649, 7.33], [8.825, 6.329, 6.626], [1.913, 4.724, 4.862], [0.057, 9.062, 10.512], [3.351, 5.521, 0.045], [6.635, 9.132, 5.324], [3.095, 8.75, 4.344], [2.201, 10.772, 6.583], [5.302, 8.586, 9.955], [7.97, 6.103, 1.349], [4.42, 3.986, 4.297], [5.469, 8.453, 3.125], [6.615, 10.494, 8.668], [7.284, 3.874, 2.203], [4.406, 6.471, 8.582], [2.762, 4.516, 2.341], [1.224, 0.397, 0.599], [5.488, 1.859, 1.847], [4.65, 2.181, 6.448], [9.936, 10.772, 1.534], [1.526, 0.068, 3.641], [0.459, 8.848, 5.205], [8.417, 4.422, 10.288], [2.586, 8.367, 6.88], [1.991, 3.057, 6.947], [8.909, 0.133, 9.303], [8.476, 7.309, 9.466], [3.196, 10.465, 9.734], [2.041, 7.661, 9.441], [4.388, 0.059, 4.894], [6.735, 2.873, 7.796], [5.252, 5.563, 1.905], [9.319, 2.842, 8.421], [8.488, 3.671, 6.048], [6.613, 7.638, 7.859], [5.352, 4.773, 6.558], [6.743, 5.208, 4.451], [3.332, 1.92, 0.174], [10.21, 2.587, 0.081]], "Si": [[0.493, 7.723, 9.669], [9.377, 5.03, 5.863], [1.151, 1.551, 4.024], [9.153, 10.775, 7.738], [5.241, 3.372, 7.384], [5.272, 5.199, 5.025], [2.848, 3.968, 3.826], [8.961, 2.913, 10.01], [0.388, 9.826, 0.996], [1.521, 4.53, 6.451], [6.931, 8.709, 3.784], [8.225, 2.623, 7.22], [3.675, 5.68, 1.589], [8.256, 10.777, 1.833], [7.353, 0.412, 9.961], [4.12, 7.692, 3.6], [6.834, 2.379, 2.648], [2.373, 0.865, 10.222], [5.709, 7.24, 9.225], [4.956, 2.088, 0.309]], "Ti": [[0.9, 9.179, 6.849], [6.54, 9.299, 7.109], [4.657, 1.754, 4.719], [7.989, 5.673, 3.269], [1.277, 1.403, 7.146], [8.966, 6.129, 10.651]]}}, "structure_relaxed_by_dft": {"cubic_cell_side_angstrom": 10.851, "positions_angstrom": {"Al": [[1.443, 9.218, 3.761], [10.783, 1.602, 1.312], [6.522, 4.917, 0.848], [3.559, 9.738, 5.988], [4.854, 10.152, 9.287], [2.839, 7.028, 8.041], [8.853, 7.577, 7.769], [4.51, 4.913, 9.755]], "O": [[8.119, 1.459, 2.262], [0.892, 8.857, 2.142], [2.68, 2.319, 4.015], [4.512, 6.598, 4.753], [5.54, 0.818, 10.279], [10.781, 4.637, 6.497], [8.549, 9.287, 7.239], [8.391, 1.029, 6.801], [0.363, 2.264, 2.812], [6.112, 5.911, 10.123], [7.672, 1.981, 10.33], [4.73, 9.71, 7.368], [0.425, 1.693, 5.452], [4.299, 3.627, 8.62], [7.513, 10.36, 0.476], [3.255, 7.068, 2.378], [7.778, 9.857, 3.04], [9.458, 5.232, 4.219], [5.43, 3.631, 0.027], [10.683, 7.954, 8.096], [6.395, 2.097, 4.187], [10.741, 6.428, 10.452], [10.733, 10.729, 7.429], [1.481, 1.463, 9.022], [7.88, 7.417, 3.693], [2.16, 5.644, 7.35], [8.805, 6.305, 6.62], [1.925, 4.732, 4.87], [0.033, 9.055, 10.491], [3.341, 5.518, 0.036], [6.614, 9.12, 5.315], [3.095, 8.746, 4.341], [2.191, 10.753, 6.571], [5.302, 8.576, 9.948], [7.964, 6.113, 1.351], [4.42, 3.983, 4.287], [5.465, 8.451, 3.104], [6.609, 10.479, 8.654], [7.277, 3.879, 2.194], [4.403, 6.467, 8.57], [2.762, 4.506, 2.34], [1.223, 0.399, 0.599], [5.477, 1.867, 1.856], [4.63, 2.177, 6.433], [9.926, 10.763, 1.533], [1.522, 0.061, 3.646], [0.456, 8.832, 5.199], [8.396, 4.425, 10.269], [2.59, 8.352, 6.865], [2.005, 3.047, 6.931], [8.903, 0.132, 9.288], [8.454, 7.31, 9.464], [3.193, 10.454, 9.719], [2.035, 7.683, 9.423], [4.396, 0.052, 4.892], [6.723, 2.859, 7.783], [5.245, 5.56, 1.898], [9.306, 2.836, 8.403], [8.478, 3.652, 6.024], [6.617, 7.622, 7.843], [5.339, 4.768, 6.553], [6.754, 5.186, 4.448], [3.327, 1.92, 0.178], [10.197, 2.587, 0.081]], "Si": [[0.481, 7.719, 9.65], [9.365, 5.013, 5.851], [1.142, 1.546, 4.024], [9.14, 10.752, 7.721], [5.229, 3.362, 7.373], [5.278, 5.192, 5.014], [2.845, 3.961, 3.826], [8.95, 2.916, 9.993], [0.387, 9.814, 0.991], [1.522, 4.525, 6.455], [6.926, 8.696, 3.774], [8.211, 2.611, 7.202], [3.665, 5.674, 1.583], [8.25, 10.764, 1.83], [7.348, 0.411, 9.948], [4.118, 7.69, 3.592], [6.829, 2.386, 2.655], [2.367, 0.865, 10.211], [5.71, 7.231, 9.214], [4.951, 2.088, 0.313]], "Ti": [[0.896, 9.153, 6.842], [6.52, 9.289, 7.095], [4.651, 1.75, 4.703], [7.998, 5.662, 3.265], [1.27, 1.406, 7.14], [8.959, 6.125, 10.643]]}}, "run_times": ["melt and quench on the learned potential PET-MAD-S 1.6 (with VASP's single points, to correct its pressure), 6 runs (98 to 103 atoms): 3,105 to 7,749 s each on 4 vCPUs (AMD EPYC, Intel Xeon).", "r²SCAN+rVV10 relaxation in VASP, 6 runs (98 to 103 atoms): 294 to 569 s each on 16 vCPUs (AMD EPYC, Intel Xeon).", "r²SCAN response to a field in VASP, 4 runs (98 to 103 atoms): 1,105 to 1,925 s each on 16 vCPUs (AMD EPYC, Intel Xeon).", "r²SCAN response to a field in VASP (again, by damped steps, as the Born charges had missed their sum rule), 2 runs (98 to 101 atoms): 1,566 to 2,150 s each on 16 vCPUs (AMD EPYC).", "r²SCAN+rVV10 force constants in VASP, 4 runs (98 to 103 atoms): 648 to 805 s each on 16 vCPUs (AMD EPYC).", "r²SCAN+rVV10 elastic constants in VASP, 6 runs (98 to 103 atoms): 665 to 1,311 s each on 16 vCPUs (AMD EPYC, Intel Xeon).", "HSE06 levels in VASP, 4 runs (98 to 103 atoms): 157 to 231 s each on 16 vCPUs (AMD EPYC).", "r²SCAN optical spectrum in VASP, 4 runs (98 to 103 atoms): 392 to 929 s each on 16 vCPUs (AMD EPYC, Intel Xeon)."]}